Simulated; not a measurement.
{"material": "amorphous Sn₅₃Zn₂₂Si₁₅In₁₀ oxide", "family": "amorphous oxide semiconductors", "design": {"base": "Sn", "second": "In", "second_percent": 10, "third": "Zn", "third_percent": 22, "fourth": "Si", "fourth_percent": 15}, "nominal_atomic_percent": {"In": 3.66, "O": 63.37, "Si": 5.49, "Sn": 19.41, "Zn": 8.06}, "method": "One cell of this glass, which learned potentials quenched from the melt and DFT then relaxed. One cell's values scatter about the glass's. Springs kept the hot anions from pairing. So fast a quench leaves more disorder than a real glass has, and the composition may really crystallise or unmix. VASP then calculated the cells in r²SCAN+rVV10 at one k-point, without spin. A cell counts as relaxed if no force is over 0.15 eV/Å. A learned potential proposes how the ions follow a strain or a field, and directions in which it slides are pinned. That can leave one cell's modulus a fifth too high. The moduli are Voigt's averages, an upper bound. Neighbours are counted within 1.32 times the cation's usual distance to its three nearest anions, and their means are over the cations. The mean bond length averages each kind of bond's median. The formation energy is from the elements' crystals and molecules, whose runs had their own cutoff and k-meshes, with no correction. The electrons' responses are plain r²SCAN's. ε∞ is from our DFT code, by perturbation theory on a 3×3×3 mesh, with the cells as VASP had relaxed them. The ions' part of κ is VASP's, with Born charges from a finite field at one k-point. The spectrum is VASP's, of independent electrons on a 3×3×3 mesh, with the empty bands raised by HSE06's shift. Tauc's line is fitted where α is 30,000 to 200,000 per cm, and no gap is given where it ends well below the cells' lowest transitions. The index is at 633 nm, from our DFT code's ε∞, with that spectrum's dispersion.", "check_against_measurements": {"summary": "Against measurements on dense films and bulk glasses of oxides and oxynitrides, this method's mean error, and its root-mean-square error in a change, were: density 1% low and 5% (45 cases); Young's modulus 18% low and 21% (29 cases); index 1% high and 3% (34 cases); dielectric constant κ 3% low and 37% (76 cases); Tauc gap 13% low and 23% (31 cases, and 1 with no value). Over amorphous materials of all sorts, they were 1% high and 2% for 50 bond lengths, and 1% high and 13% for 53 coordination numbers. No formation energy or thermal conductivity was compared. Those cases had ε∞ from VASP's finite field at one k-point, so the index and κ with our DFT code's ε∞ haven't been compared with measurements.", "properties": {"density": {"bar": "met", "least_change_taken_as_resolved": "12%"}, "Young's modulus": {"bar": "missed, with an error in a change of 21% (23% among films), against a bar of 11% and 64% for predicting no change", "least_change_taken_as_resolved": "26%"}, "refractive index": {"bar": "missed, with an error in a change of 4.1% among films, against a bar of 3.5% and 19% for predicting no change", "least_change_taken_as_resolved": "7%"}, "dielectric constant κ": {"bar": "missed, with an error in a change of 37% (45% among films), against a bar of 15% and 90% for predicting no change", "least_change_taken_as_resolved": "57%"}, "mean bond length": {"bar": "missed, with an error in a change of 2.7% among films, against a bar of 2% and 22% for predicting no change", "least_change_taken_as_resolved": "4%"}, "mean coordination number": {"bar": "missed, with an error in a change of 13% (15% among films), against a bar of 10% and 69% for predicting no change", "least_change_taken_as_resolved": "17%"}}}, "atoms_in_the_cell": {"In": 2, "O": 63, "Si": 6, "Sn": 20, "Zn": 8}, "density_g_per_cm3": 5.765, "youngs_modulus_gpa": 115.097, "mean_coordination": 5.222, "mean_bond_length_angstrom": 1.996, "formation_energy_ev_per_atom": -1.921, "static_dielectric_constant": 13.138, "refractive_index": 2.021, "bulk_modulus_gpa": 103.288, "shear_modulus_gpa": 43.787, "electronic_dielectric_constant": 3.904, "hse06_gap_between_levels_at_gamma_ev": 2.172, "failures": [], "structure_from_the_learned_potential": {"cubic_cell_side_angstrom": 10.73, "positions_angstrom": {"In": [[2.901, 5.005, 7.771], [7.704, 4.676, 10.234]], "O": [[8.478, 2.936, 3.888], [9.686, 2.628, 7.167], [5.946, 0.539, 3.958], [6.717, 7.123, 7.055], [9.661, 0.135, 6.715], [7.41, 6.708, 10.189], [4.497, 4.866, 2.921], [2.607, 0.392, 10.221], [7.413, 9.323, 10.389], [3.292, 3.07, 8.596], [6.279, 3.876, 8.742], [5.906, 4.307, 0.638], [8.613, 3.356, 1.166], [2.354, 5.074, 4.259], [8.426, 1.508, 9.537], [10.398, 9.4, 4.416], [4.267, 0.444, 1.817], [1.576, 0.538, 7.587], [3.932, 5.59, 9.55], [9.761, 4.667, 10.054], [4.933, 9.186, 5.501], [2.054, 9.205, 5.723], [9.787, 6.214, 2.009], [8.861, 0.437, 3.231], [6.536, 10.104, 8.048], [4.304, 4.066, 6.309], [10.46, 10.239, 9.815], [0.405, 2.521, 9.356], [10.46, 7.516, 10.356], [0.069, 7.369, 6.383], [1.053, 7.433, 3.838], [5.569, 6.846, 4.555], [5.796, 2.692, 2.65], [4.923, 7.067, 0.828], [6.85, 4.53, 5.65], [5.12, 1.528, 9.75], [8.236, 8.504, 2.028], [6.748, 0.727, 1.331], [3.424, 8.064, 3.674], [10.727, 9.26, 1.771], [1.109, 5.648, 9.037], [9.807, 5.129, 4.712], [0.257, 1.589, 4.519], [1.348, 8.677, 8.243], [1.151, 4.531, 6.705], [1.979, 10.096, 3.212], [7.314, 1.728, 6.199], [8.643, 7.453, 4.765], [9.24, 5.615, 7.656], [8.998, 8.431, 7.962], [7.603, 9.762, 5.315], [3.316, 6.586, 6.405], [5.795, 8.814, 2.833], [2.145, 5.955, 1.43], [7.182, 5.133, 2.722], [0.409, 4.074, 1.744], [5.015, 7.895, 8.97], [2.817, 7.999, 10.557], [2.601, 2.358, 3.011], [3.616, 9.853, 7.724], [0.605, 1.229, 1.353], [3.175, 3.259, 0.631], [4.849, 1.444, 6.917]], "Si": [[5.903, 4.263, 2.293], [2.06, 9.729, 7.239], [1.969, 8.817, 4.168], [5.563, 1.066, 2.486], [4.16, 7.147, 10.128], [5.036, 8.312, 4.118]], "Sn": [[8.058, 5.999, 6.013], [10.612, 7.255, 8.384], [10.156, 0.949, 8.5], [6.1, 0.056, 6.073], [9.284, 9.015, 6.027], [2.627, 1.346, 1.27], [0.838, 5.905, 5.263], [10.544, 4.096, 8.199], [2.433, 4.191, 2.394], [9.846, 7.945, 3.043], [0.143, 0.241, 3.056], [4.619, 3.612, 10.005], [9.154, 4.476, 2.863], [6.819, 0.446, 9.911], [7.087, 8.117, 8.754], [4.269, 5.449, 4.921], [3.477, 1.039, 8.489], [6.038, 3.166, 6.844], [9.226, 1.76, 5.354], [0.38, 5.793, 0.446]], "Zn": [[3.224, 7.573, 1.755], [7.427, 9.832, 3.308], [8.1, 1.844, 2.226], [10.361, 2.675, 0.431], [6.711, 7.675, 1.228], [1.495, 9.454, 10.164], [9.357, 9.198, 0.33], [4.549, 8.01, 7.065]]}}, "structure_relaxed_by_dft": {"cubic_cell_side_angstrom": 10.742, "positions_angstrom": {"In": [[2.899, 5.007, 7.78], [7.707, 4.68, 10.246]], "O": [[8.505, 2.935, 3.884], [9.686, 2.647, 7.17], [5.955, 0.541, 3.966], [6.721, 7.129, 7.065], [9.67, 0.134, 6.727], [7.423, 6.715, 10.194], [4.497, 4.872, 2.925], [2.609, 0.395, 10.238], [7.397, 9.331, 10.41], [3.287, 3.076, 8.606], [6.283, 3.87, 8.755], [5.907, 4.312, 0.639], [8.621, 3.366, 1.154], [2.342, 5.081, 4.255], [8.425, 1.513, 9.529], [10.413, 9.409, 4.422], [4.264, 0.444, 1.83], [1.567, 0.541, 7.605], [3.94, 5.596, 9.557], [9.764, 4.695, 10.052], [4.95, 9.193, 5.508], [2.063, 9.21, 5.736], [9.814, 6.223, 2.014], [8.879, 0.428, 3.211], [6.549, 10.119, 8.056], [4.324, 4.078, 6.313], [10.456, 10.257, 9.831], [0.4, 2.53, 9.365], [10.478, 7.536, 10.367], [0.084, 7.386, 6.392], [1.064, 7.446, 3.845], [5.572, 6.839, 4.574], [5.796, 2.702, 2.651], [4.933, 7.071, 0.831], [6.882, 4.516, 5.671], [5.121, 1.528, 9.769], [8.259, 8.513, 2.025], [6.746, 0.74, 1.326], [3.436, 8.068, 3.685], [0.027, 9.258, 1.77], [1.113, 5.659, 9.046], [9.822, 5.131, 4.7], [0.259, 1.588, 4.534], [1.343, 8.694, 8.258], [1.147, 4.537, 6.71], [1.992, 10.121, 3.232], [7.32, 1.729, 6.2], [8.667, 7.459, 4.773], [9.255, 5.628, 7.648], [9.0, 8.432, 7.969], [7.614, 9.769, 5.318], [3.305, 6.591, 6.405], [5.811, 8.813, 2.836], [2.147, 5.956, 1.423], [7.198, 5.136, 2.725], [0.406, 4.074, 1.741], [5.021, 7.906, 8.983], [2.817, 8.007, 10.575], [2.602, 2.366, 3.026], [3.62, 9.871, 7.736], [0.606, 1.229, 1.366], [3.177, 3.255, 0.633], [4.858, 1.446, 6.935]], "Si": [[5.907, 4.276, 2.296], [2.061, 9.742, 7.252], [1.984, 8.83, 4.179], [5.565, 1.073, 2.492], [4.161, 7.155, 10.14], [5.053, 8.313, 4.127]], "Sn": [[8.059, 6.011, 6.014], [10.626, 7.271, 8.392], [10.17, 0.953, 8.507], [6.109, 0.055, 6.082], [9.296, 9.027, 6.034], [2.626, 1.343, 1.286], [0.829, 5.911, 5.269], [10.552, 4.108, 8.206], [2.424, 4.191, 2.391], [9.868, 7.955, 3.042], [0.147, 0.237, 3.069], [4.617, 3.615, 10.02], [9.166, 4.483, 2.855], [6.824, 0.448, 9.92], [7.091, 8.127, 8.766], [4.247, 5.456, 4.92], [3.473, 1.045, 8.502], [6.049, 3.164, 6.86], [9.241, 1.772, 5.367], [0.38, 5.804, 0.439]], "Zn": [[3.237, 7.558, 1.772], [7.438, 9.843, 3.304], [8.116, 1.844, 2.217], [10.368, 2.667, 0.431], [6.72, 7.71, 1.21], [1.487, 9.462, 10.201], [9.366, 9.211, 0.342], [4.558, 8.008, 7.069]]}}, "run_times": ["r²SCAN response to a field in our DFT code, 4 runs (98 to 101 atoms): 26 to 32 s each on one H100."]}